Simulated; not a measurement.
{"formula": "CsScSe2", "space_group": "R-3m", "property": "spin–orbit splittings at the band edges", "method": {"name": "r²SCAN with spin–orbit coupling", "program": "dft", "known_error": "In our tests on 11 semiconductors with no atom heavier than tellurium, r²SCAN's split-off energies were typically 5% under the measured ones (in Carrier and Wei, arXiv:cond-mat/0403409), while its gaps are usually too narrow, and its spin splittings have had only one test against measurement (Sakano et al., arXiv:1205.3005)."}, "notes": ["The bands, and so the gap, were made self-consistent with spin–orbit coupling, with no atom moved.", "The crystal has an inversion, which with time reversal keeps every level twofold, so no band's spins are split.", "Coordinates of k are in the reciprocal axes of the conventional cell.", "The remaining notes are on the crystal's structure and ground state.", "The gap in r²SCAN+rVV10 is typically 20 to 30% too narrow, by our tests."], "values": {"r²SCAN_gap_without_the_coupling_eV": 1.64, "r²SCAN_gap_with_the_coupling_eV": 1.5, "valence_top_at": "Γ", "conduction_bottom_at": "zone-boundary point k = (0, 0.5, 1)", "valence_split_off_energy_eV": 0.42, "valence_spin_splitting_meV": 0, "valence_spin_splitting_coefficient_α_eV_Å": 0, "conduction_spin_splitting_meV": 0, "conduction_spin_splitting_coefficient_α_eV_Å": 0}, "structure": {"cell": {"a": 4.014, "c": 24.692}, "sites": [["Cs", "3a", 0, 0, 0], ["Sc", "3b", 0, 0, 0.5], ["Se", "6c", 0, 0, 0.226]], "relaxed_in": "r²SCAN+rVV10", "starting_structure": "a calculated one, made by putting other elements into a structure from the Materials Project or the Crystallography Open Database and relaxing it with the learned potential PET-OMat"}, "ground_state": {"method": "r²SCAN+rVV10", "program": "dft", "energy_above_hull_meV_per_atom": 0, "magnetic_order": "none"}, "notes_on_the_results": {"notes": ["Without the coupling, the valence edge at Γ has three levels within 245 meV. With it, the second pair of levels there lies 128 meV lower than the first, and the third 538 meV lower. That fits one threefold level which the crystal field has split, with a split-off energy of 420 meV, though the levels' orbitals weren't examined.", "Without the coupling, the conduction edge isn't a threefold level that lies clear of the other bands, so it gets no split-off energy."]}, "run_times": {"this_property": ["r²SCAN single point, 2 runs (4 atoms): 6 s (392 k-points) and 8 s (100 k-points) on 4 vCPUs (Intel Xeon).", "r²SCAN single point with band energies, 2 runs (4 atoms, 100 k-points): 5 s (bands at 8 k-points) and 8 s (bands at 50 k-points) on 4 vCPUs (Intel Xeon).", "r²SCAN+SOC single point with band energies (4 atoms, 100 k-points, with a search for the band edges over many further k-points): 5 s on 16 vCPUs (AMD EPYC).", "Together these used 3.1 vCPU-minutes."]}}